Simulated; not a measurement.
{"material": "amorphous B₀.₉Al₀.₁O₁.₅ on monolayer WS₂", "family": "amorphous insulators on monolayer channels", "design": {"channel": "WS2", "host": "B", "guest": "Al", "share": 0.1, "nitrogen": 0}, "what": "one periodic stack of amorphous B₀.₉Al₀.₁O₁.₅ and monolayer WS₂, with two interfaces", "formula": "Al6W12B52H8O91S24", "method": "A stack is periodic, with one perfect trigonal prismatic sheet of 12 formula units between the two faces of a film of the insulator. The film was melted and quenched alone by the learned potential PET-MAD, with every mass set to 25 u, and four hydrogens on each face, which extra anions balance (two H₂O in an oxide). Restraints kept it within 21 Å, the anions apart, and each hydrogen on an anion near its face. That potential, with D3's dispersion, laid the sheet on the film and set the stack's height. Then r²SCAN+rVV10 relaxed its atoms for up to about eight steps at Γ, and r²SCAN at one other k-point lined up the sheet and the film's middle by the potentials at their atoms. The insulator's edges are medians over 6 cells of the glass alone, which PET-MAD quenched and r²SCAN relaxed. They are from PBE0 with 1/ε∞ of exact exchange, in one snapshot of PET-MAD's zero-point and 300 K vibrations. The sheet is cut from the 2H crystal, as r²SCAN+rVV10 relaxes that. Its edges are the free sheet's in HSE06, each moved as spin–orbit coupling moves r²SCAN's. The code is our DFT code, but for the crystal, the spin–orbit shifts and the glass's ε∞, which are VASP's. VASP is version 6.6.1, in our patched build r9 for the channel, and its unpatched build for the permittivity. Stacks and cells of the glass are tested by their structures, with limits of our own, and those that fail are left out of the means. A stack fails if its film flew apart in the melt, if its film is polarised, if it holds a molecule of N₂, or if it partly crystallised. A cell of the glass fails for either of the last two reasons, and also counts as partly crystallised if neighbouring cations' bond-order vectors q₆ overlap by over 0.5 on average. One with a bond between two anions is also run in r²SCAN on 2×2×2 k-points, and fails unless it has a gap of at least 0.5 eV there. Any that fail several tests are counted under only one. The method's own check against measurements was made without these tests. A film counts as polarised if its ions' formal charges, such as −2 for O, add up to a dipole of over 15 e Å, or if its potential varies by over 1 eV with depth. That potential is r²SCAN's at the atoms, less the bulk glass's, averaged over each of six layers 3 Å deep, and without the part that the two surfaces share in the median of this design's films. In 1 of the 6 cells of the glass that count, the conduction edge passes over a different number of empty levels in the snapshot than at rest, so its shift with the vibrations is partly a change of level.", "check_against_measurements": {"summary": "This method failed its check, against 20 barriers for holes by photoemission on MoS₂ and WS₂ of one or more layers. A change of insulator was 1.31 eV off (root mean square), where 0.5 was allowed and predicting no change gives 1.28. The values were 1.0 eV off, and the worst, one each of TiO₂ and ZnO, 2.5 eV. Three changes of channel on silica were 0.95 eV off, against 0.57. Six conduction edges by internal photoemission were from 0.4 eV too low to 1.4 eV too high. These figures are from before hydrogen was tethered to the anions in the melt. The channel's gap, which the barrier for electrons subtracts, is unchecked, as are the density, the permittivity and the bonds.", "properties": {}}, "caveats": ["A stack has a gap if r²SCAN gives it over 0.3 eV at its one k-point. The others are averaged in, and the mean is unsound if they are the majority.", "By our own rule, a cell is partly crystallised if its cations' strongest Bragg peak is over half a perfect crystal's. Glassy ones have 0.15 to 0.4 of it, and some lie between.", "The hybrid's gaps of these glasses can miss those of real films by about 2 eV either way. Silica's is 9.9 eV against a measured 8.9 (Afanas'ev and Stesmans, 2000).", "The quick quench leaves defects in some films, such as molecules of water, or silicon with under four anions."], "caution": "Some of these results are doubtful; see the notes after them.", "this_stack": {"electron_barrier_ev": 3.226, "hole_barrier_ev": 4.716, "r2scan_gap_at_one_k_point_ev": 2.48}, "mean_of_all_stacks": {"electron_barrier_ev": 3.262, "hole_barrier_ev": 4.68, "percent_with_a_gap": 100.0}, "stacks_in_the_mean": "7 of 16", "partly_crystallised": false, "strongest_bragg_peak_of_the_cations": 0.143, "closest_pair_across_without_hydrogen": {"atoms": "S–B", "angstrom": 2.92}, "hydrogens_on_no_anion": 0, "oxygens_with_two_or_more_hydrogens": 0, "quench_ps": 14.1, "structure_from_learned_potential": {"lattice_angstrom": [[10.97, 0.0, 0.0], [-5.485, 9.5, 0.0], [0.0, 0.0, 27.447]], "sites_fractional": [["W", 0.175, 0.6713, 0.0537], ["S", 0.841, 0.3374, 0.9975], ["S", 0.8421, 0.3386, 0.1108], ["W", 0.3419, 0.0047, 0.0538], ["S", 0.0079, 0.6718, 0.997], ["S", 0.0086, 0.6718, 0.1101], ["W", 0.1754, 0.1715, 0.0538], ["S", 0.8412, 0.8378, 0.9971], ["S", 0.843, 0.8393, 0.111], ["W", 0.3418, 0.5046, 0.0547], ["S", 0.0084, 0.1712, 0.9968], ["S", 0.0079, 0.1722, 0.1099], ["W", 0.508, 0.838, 0.0545], ["S", 0.1764, 0.5047, 0.9972], ["S", 0.1732, 0.5045, 0.1108], ["W", 0.5082, 0.3383, 0.0544], ["S", 0.1751, 0.005, 0.9967], ["S", 0.175, 0.0043, 0.1104], ["W", 0.6749, 0.6713, 0.0545], ["S", 0.342, 0.3387, 0.9974], ["S", 0.3406, 0.3372, 0.1114], ["W", 0.8411, 0.0046, 0.0538], ["S", 0.5082, 0.6712, 0.9976], ["S", 0.5083, 0.6718, 0.1117], ["W", 0.6739, 0.1708, 0.0541], ["S", 0.3421, 0.8378, 0.997], ["S", 0.3401, 0.8375, 0.111], ["W", 0.8411, 0.5048, 0.054], ["S", 0.5083, 0.1722, 0.997], ["S", 0.5078, 0.1712, 0.1112], ["W", 0.0085, 0.8383, 0.0538], ["S", 0.6746, 0.5051, 0.9972], ["S", 0.6759, 0.5052, 0.1113], ["W", 0.0083, 0.3382, 0.0536], ["S", 0.6743, 0.0043, 0.9972], ["S", 0.6756, 0.0054, 0.1112], ["O", 0.1591, 0.5354, 0.8421], ["B", 0.4817, 0.2025, 0.552], ["O", 0.0849, 0.5048, 0.6049], ["O", 0.3526, 0.1824, 0.538], ["O", 0.5356, 0.7037, 0.5741], ["O", 0.7839, 0.9477, 0.7927], ["B", 0.0958, 0.7877, 0.3715], ["O", 0.2458, 0.6704, 0.5508], ["O", 0.8625, 0.4672, 0.4132], ["O", 0.4788, 0.4623, 0.5763], ["O", 0.5797, 0.4579, 0.859], ["B", 0.4067, 0.8723, 0.6597], ["O", 0.5147, 0.6295, 0.86], ["O", 0.0187, 0.9427, 0.7453], ["O", 0.9417, 0.3111, 0.4105], ["Al", 0.3794, 0.3307, 0.757], ["O", 0.8972, 0.3896, 0.6573], ["B", 0.9426, 0.4242, 0.3892], ["O", 0.6433, 0.5945, 0.3116], ["O", 0.6523, 0.9896, 0.2478], ["O", 0.6457, 0.2511, 0.6779], ["B", 0.7801, 0.9103, 0.4627], ["B", 0.8956, 0.6, 0.4259], ["B", 0.2534, 0.0364, 0.3465], ["O", 0.6292, 0.7872, 0.2826], ["O", 0.1563, 0.7324, 0.3412], ["O", 0.0957, 0.227, 0.8629], ["O", 0.5244, 0.9481, 0.4883], ["O", 0.8146, 0.7895, 0.614], ["B", 0.3054, 0.6479, 0.4306], ["B", 0.4336, 0.2345, 0.4344], ["O", 0.3028, 0.5138, 0.5922], ["B", 0.0298, 0.4184, 0.6438], ["O", 0.4198, 0.7967, 0.2639], ["O", 0.9773, 0.7127, 0.3978], ["B", 0.1234, 0.6013, 0.3266], ["O", 0.2959, 0.7408, 0.7934], ["B", 0.7803, 0.271, 0.6683], ["O", 0.182, 0.7409, 0.8827], ["O", 0.5871, 0.3218, 0.5705], ["B", 0.0951, 0.2555, 0.4886], ["O", 0.3921, 0.3136, 0.2554], ["O", 0.2093, 0.6129, 0.4673], ["O", 0.2374, 0.5151, 0.7642], ["B", 0.9822, 0.1911, 0.3129], ["B", 0.7617, 0.0292, 0.8227], ["O", 0.5982, 0.9448, 0.5719], ["O", 0.4882, 0.9964, 0.6845], ["B", 0.0021, 0.2229, 0.8289], ["B", 0.2359, 0.6014, 0.7992], ["B", 0.8786, 0.4336, 0.8972], ["B", 0.5549, 0.0489, 0.82], ["O", 0.5293, 0.463, 0.7351], ["O", 0.0628, 0.783, 0.2175], ["O", 0.8456, 0.6806, 0.2606], ["O", 0.0965, 0.2341, 0.4391], ["O", 0.124, 0.1303, 0.2028], ["B", 0.1334, 0.2755, 0.6851], ["O", 0.2818, 0.5438, 0.3983], ["B", 0.2124, 0.5622, 0.5825], ["B", 0.5294, 0.8178, 0.5934], ["B", 0.3136, 0.6574, 0.2596], ["O", 0.0173, 0.4791, 0.3467], ["B", 0.9383, 0.6671, 0.2297], ["O", 0.0112, 0.5083, 0.907], ["O", 0.6213, 0.9858, 0.8368], ["O", 0.2665, 0.8211, 0.6572], ["B", 0.6191, 0.5972, 0.865], ["B", 0.1166, 0.9063, 0.7623], ["O", 0.1989, 0.5883, 0.2894], ["O", 0.7301, 0.5625, 0.5784], ["O", 0.6589, 0.6343, 0.6761], ["B", 0.6059, 0.0353, 0.5349], ["B", 0.3192, 0.2586, 0.5057], ["B", 0.2351, 0.2827, 0.8524], ["O", 0.8621, 0.1521, 0.8421], ["O", 0.8482, 0.6188, 0.4698], ["O", 0.7501, 0.1298, 0.6712], ["O", 0.0831, 0.2273, 0.2742], ["O", 0.8258, 0.8791, 0.6897], ["O", 0.2081, 0.1103, 0.321], ["O", 0.3184, 0.5742, 0.2234], ["B", 0.5848, 0.6777, 0.3152], ["O", 0.2306, 0.8282, 0.4962], ["O", 0.7317, 0.675, 0.7598], ["O", 0.2033, 0.892, 0.7296], ["O", 0.6433, 0.4554, 0.2464], ["B", 0.3648, 0.5368, 0.3616], ["O", 0.7389, 0.1487, 0.5246], ["B", 0.5379, 0.871, 0.4506], ["B", 0.1264, 0.6026, 0.8767], ["O", 0.7528, 0.3713, 0.8867], ["B", 0.4537, 0.1295, 0.7916], ["O", 0.7519, 0.7012, 0.8777], ["B", 0.4835, 0.2175, 0.3493], ["O", 0.4052, 0.1053, 0.4474], ["O", 0.2844, 0.3518, 0.8074], ["O", 0.2039, 0.2693, 0.5163], ["B", 0.1872, 0.8705, 0.6796], ["B", 0.7984, 0.7051, 0.5748], ["O", 0.9125, 0.5412, 0.2112], ["Al", 0.2481, 0.8401, 0.829], ["O", 0.1037, 0.3755, 0.6714], ["B", 0.1846, 0.3712, 0.7717], ["O", 0.156, 0.9278, 0.3741], ["O", 0.0967, 0.8938, 0.654], ["O", 0.0394, 0.2145, 0.3568], ["O", 0.3205, 0.2681, 0.8836], ["B", 0.8484, 0.7373, 0.485], ["O", 0.4187, 0.7813, 0.4262], ["O", 0.5927, 0.1602, 0.7881], ["Al", 0.2648, 0.277, 0.3004], ["O", 0.4973, 0.2933, 0.3906], ["O", 0.4931, 0.0828, 0.5439], ["O", 0.0834, 0.1503, 0.6641], ["O", 0.4098, 0.0122, 0.8278], ["B", 0.7593, 0.7606, 0.6595], ["O", 0.1225, 0.8813, 0.8095], ["B", 0.5984, 0.4524, 0.5758], ["B", 0.4408, 0.5632, 0.5814], ["O", 0.3936, 0.0748, 0.3479], ["B", 0.026, 0.2557, 0.4029], ["B", 0.6153, 0.111, 0.6789], ["O", 0.6615, 0.8837, 0.4373], ["O", 0.222, 0.3094, 0.7269], ["B", 0.5233, 0.3479, 0.27], ["O", 0.8914, 0.0764, 0.2219], ["O", 0.3778, 0.1769, 0.7724], ["Al", 0.0153, 0.9783, 0.6788], ["B", 0.7126, 0.5784, 0.2724], ["B", 0.0326, 0.1447, 0.2312], ["Al", 0.3805, 0.9873, 0.4914], ["O", 0.0419, 0.2837, 0.7845], ["B", 0.7932, 0.0621, 0.2566], ["O", 0.4617, 0.7992, 0.637], ["Al", 0.8297, 0.8548, 0.7556], ["B", 0.225, 0.7048, 0.5051], ["O", 0.9847, 0.2575, 0.5114], ["O", 0.3204, 0.4163, 0.3379], ["B", 0.6394, 0.5896, 0.7252], ["O", 0.4864, 0.658, 0.3489], ["O", 0.8272, 0.819, 0.4527], ["O", 0.555, 0.2898, 0.3086], ["O", 0.8478, 0.0192, 0.4938], ["O", 0.396, 0.3133, 0.4639], ["B", 0.8528, 0.1418, 0.5097], ["O", 0.8436, 0.1254, 0.3014], ["B", 0.5625, 0.8565, 0.2658], ["O", 0.8602, 0.773, 0.5332], ["H", 0.8182, 0.4673, 0.219], ["H", 0.0747, 0.8684, 0.2316], ["H", 0.395, 0.6213, 0.2006], ["H", 0.2234, 0.187, 0.2111], ["H", 0.8225, 0.6739, 0.878], ["H", 0.5488, 0.729, 0.862], ["H", 0.4204, 0.3324, 0.8759], ["H", 0.6501, 0.4307, 0.8671]]}, "structure_after_r2scan": {"lattice_angstrom": [[10.97, 0.0, 0.0], [-5.485, 9.5, 0.0], [0.0, 0.0, 27.447]], "sites_fractional": [["W", 0.1323, 0.696, 0.0508], ["S", 0.7971, 0.3608, 0.9943], ["S", 0.7988, 0.3622, 0.1077], ["W", 0.2988, 0.0291, 0.0509], ["S", 0.9657, 0.6963, 0.9936], ["S", 0.9652, 0.6959, 0.1078], ["W", 0.132, 0.1958, 0.0504], ["S", 0.7991, 0.8623, 0.9931], ["S", 0.7991, 0.863, 0.1077], ["W", 0.2989, 0.5293, 0.051], ["S", 0.9655, 0.196, 0.993], ["S", 0.9644, 0.1956, 0.1068], ["W", 0.4656, 0.8628, 0.051], ["S", 0.1335, 0.5298, 0.9937], ["S", 0.1317, 0.5289, 0.1081], ["W", 0.4658, 0.3625, 0.0507], ["S", 0.1326, 0.0291, 0.9934], ["S", 0.132, 0.0292, 0.1077], ["W", 0.6328, 0.6958, 0.0505], ["S", 0.2991, 0.3636, 0.9938], ["S", 0.2993, 0.3623, 0.1077], ["W", 0.7984, 0.029, 0.0502], ["S", 0.4655, 0.696, 0.9937], ["S", 0.4665, 0.6961, 0.1079], ["W", 0.6316, 0.1947, 0.0511], ["S", 0.2994, 0.8631, 0.9938], ["S", 0.2987, 0.8624, 0.1082], ["W", 0.7987, 0.5294, 0.0507], ["S", 0.4664, 0.1953, 0.994], ["S", 0.4653, 0.1958, 0.1082], ["W", 0.9657, 0.8627, 0.0506], ["S", 0.632, 0.5287, 0.9932], ["S", 0.6323, 0.5294, 0.1079], ["W", 0.9658, 0.3627, 0.0504], ["S", 0.6312, 0.0287, 0.9933], ["S", 0.6329, 0.0288, 0.1082], ["O", 0.1252, 0.5035, 0.8527], ["B", 0.5033, 0.2062, 0.5494], ["O", 0.099, 0.4751, 0.6197], ["O", 0.3708, 0.1806, 0.5389], ["O", 0.5425, 0.697, 0.5663], ["O", 0.7934, 0.9167, 0.7999], ["B", 0.1316, 0.798, 0.3715], ["O", 0.1951, 0.6271, 0.5548], ["O", 0.8997, 0.5145, 0.4129], ["O", 0.4888, 0.4584, 0.5668], ["O", 0.5731, 0.4329, 0.8325], ["B", 0.413, 0.8826, 0.6446], ["O", 0.5274, 0.6173, 0.8359], ["O", 0.0287, 0.9172, 0.751], ["O", 0.9767, 0.3536, 0.4174], ["Al", 0.4258, 0.3351, 0.7793], ["O", 0.9502, 0.332, 0.681], ["B", 0.9707, 0.4562, 0.3914], ["O", 0.642, 0.5965, 0.2984], ["O", 0.6456, 0.0114, 0.2551], ["O", 0.6957, 0.2514, 0.6799], ["B", 0.8047, 0.9255, 0.46], ["B", 0.958, 0.6432, 0.4348], ["B", 0.2219, 0.0295, 0.3343], ["O", 0.6324, 0.7981, 0.2751], ["O", 0.1976, 0.7407, 0.3456], ["O", 0.1128, 0.1855, 0.8809], ["O", 0.5667, 0.9885, 0.4755], ["O", 0.808, 0.7929, 0.6166], ["B", 0.3361, 0.655, 0.4322], ["B", 0.4241, 0.2198, 0.4321], ["O", 0.3104, 0.5054, 0.5851], ["B", 0.0818, 0.3968, 0.6599], ["O", 0.42, 0.8051, 0.2615], ["O", 0.0788, 0.7547, 0.4173], ["B", 0.1499, 0.6096, 0.3275], ["O", 0.2935, 0.7047, 0.8069], ["B", 0.8165, 0.2402, 0.6722], ["O", 0.1672, 0.7201, 0.8904], ["O", 0.6101, 0.3294, 0.5656], ["B", 0.1204, 0.2705, 0.4899], ["O", 0.3741, 0.3204, 0.2486], ["O", 0.2584, 0.611, 0.4741], ["O", 0.2371, 0.4754, 0.7834], ["B", 0.98, 0.2137, 0.3175], ["B", 0.7741, 0.9901, 0.8344], ["O", 0.6173, 0.9358, 0.5556], ["O", 0.495, 0.0224, 0.6575], ["B", 0.0164, 0.1756, 0.8464], ["B", 0.2231, 0.564, 0.8137], ["B", 0.8302, 0.4049, 0.8891], ["B", 0.566, 0.0068, 0.8269], ["O", 0.53, 0.4466, 0.734], ["O", 0.0784, 0.7178, 0.229], ["O", 0.8443, 0.6514, 0.251], ["O", 0.1274, 0.2647, 0.4401], ["O", 0.1137, 0.205, 0.197], ["B", 0.1807, 0.272, 0.7023], ["O", 0.3077, 0.5553, 0.3978], ["B", 0.2047, 0.5372, 0.5862], ["B", 0.5408, 0.8172, 0.5813], ["B", 0.3234, 0.663, 0.2575], ["O", 0.0332, 0.4926, 0.3462], ["B", 0.9397, 0.6164, 0.2318], ["O", 0.9515, 0.5079, 0.9016], ["O", 0.6328, 0.9486, 0.8474], ["O", 0.2754, 0.8173, 0.6557], ["B", 0.6216, 0.5753, 0.8452], ["B", 0.1359, 0.8914, 0.7659], ["O", 0.2159, 0.5876, 0.2896], ["O", 0.7385, 0.5721, 0.5779], ["O", 0.6605, 0.6289, 0.6781], ["B", 0.6321, 0.0498, 0.5282], ["B", 0.3336, 0.2543, 0.5072], ["B", 0.252, 0.2466, 0.8693], ["O", 0.8763, 0.0999, 0.8593], ["O", 0.898, 0.6581, 0.4762], ["O", 0.752, 0.0992, 0.6553], ["O", 0.0762, 0.2596, 0.2773], ["O", 0.8375, 0.868, 0.6959], ["O", 0.1858, 0.1174, 0.3138], ["O", 0.3318, 0.5816, 0.2215], ["B", 0.5909, 0.6844, 0.3055], ["O", 0.2777, 0.8251, 0.5054], ["O", 0.7404, 0.6503, 0.7607], ["O", 0.2223, 0.884, 0.731], ["O", 0.6265, 0.4371, 0.2385], ["B", 0.3829, 0.5458, 0.3586], ["O", 0.766, 0.1671, 0.5259], ["B", 0.5602, 0.8786, 0.4488], ["B", 0.091, 0.5824, 0.8818], ["O", 0.7101, 0.3212, 0.8746], ["B", 0.4777, 0.1025, 0.8003], ["O", 0.7451, 0.6606, 0.8686], ["B", 0.457, 0.2077, 0.3444], ["O", 0.3811, 0.0848, 0.444], ["O", 0.2994, 0.3244, 0.8268], ["O", 0.2173, 0.2619, 0.5183], ["B", 0.1989, 0.8651, 0.6809], ["B", 0.7941, 0.7141, 0.5759], ["O", 0.9039, 0.4839, 0.2174], ["Al", 0.257, 0.8182, 0.839], ["O", 0.1884, 0.3897, 0.6824], ["B", 0.198, 0.3336, 0.7901], ["O", 0.1174, 0.9019, 0.3507], ["O", 0.1033, 0.8868, 0.6579], ["O", 0.0401, 0.2316, 0.3609], ["O", 0.3408, 0.2285, 0.8986], ["B", 0.8772, 0.7667, 0.4881], ["O", 0.4362, 0.7941, 0.4258], ["O", 0.6054, 0.1088, 0.7912], ["Al", 0.2557, 0.2891, 0.2963], ["O", 0.4853, 0.2771, 0.3879], ["O", 0.5178, 0.0889, 0.5392], ["O", 0.1044, 0.1465, 0.6809], ["O", 0.427, 0.9837, 0.8372], ["B", 0.7623, 0.757, 0.6632], ["O", 0.1474, 0.8705, 0.8129], ["B", 0.6123, 0.4564, 0.5704], ["B", 0.4468, 0.5568, 0.5736], ["O", 0.3606, 0.0663, 0.3414], ["B", 0.0491, 0.2856, 0.4066], ["B", 0.633, 0.1127, 0.6632], ["O", 0.6668, 0.8514, 0.4449], ["O", 0.2497, 0.2851, 0.7469], ["B", 0.5016, 0.3429, 0.263], ["O", 0.8808, 0.1258, 0.2241], ["O", 0.4175, 0.1719, 0.7869], ["Al", 0.0273, 0.9704, 0.6871], ["B", 0.7058, 0.5636, 0.2616], ["B", 0.0231, 0.1977, 0.2308], ["Al", 0.4018, 0.987, 0.4872], ["O", 0.0554, 0.236, 0.8021], ["B", 0.7867, 0.0919, 0.262], ["O", 0.4627, 0.8058, 0.6214], ["Al", 0.8415, 0.8301, 0.7608], ["B", 0.2458, 0.6909, 0.5112], ["O", 0.0115, 0.2743, 0.5135], ["O", 0.3325, 0.4221, 0.3367], ["B", 0.6422, 0.5726, 0.7258], ["O", 0.5012, 0.6663, 0.343], ["O", 0.8794, 0.857, 0.4535], ["O", 0.5238, 0.2844, 0.3038], ["O", 0.8672, 0.0585, 0.4767], ["O", 0.4074, 0.3069, 0.4645], ["B", 0.8779, 0.1666, 0.5057], ["O", 0.8398, 0.1429, 0.3081], ["B", 0.5629, 0.8703, 0.2645], ["O", 0.8485, 0.7895, 0.5346], ["H", 0.8031, 0.4225, 0.2178], ["H", 0.0942, 0.8078, 0.24], ["H", 0.3984, 0.633, 0.196], ["H", 0.2141, 0.2563, 0.2044], ["H", 0.8091, 0.6275, 0.8761], ["H", 0.5605, 0.7158, 0.8415], ["H", 0.438, 0.2859, 0.8891], ["H", 0.631, 0.3908, 0.8437]]}, "definitions": "The barrier for holes is the channel's valence edge less the insulator's, and that for electrons is the insulator's conduction edge less the channel's. By our own rule, the glass's valence edge passes over one filled level for every 20 anions, which in oxides usually puts it 0.2 to 0.7 eV under the highest, and with nitrogen can put it further. Its conduction edge passes over up to as many empty levels that are spread over fewer than ten atoms.", "notes_on_the_results": {"caveats": ["The barriers rest on the dipoles of the film's faces, which the potential and the assumed amount of hydrogen set, and the standard errors leave that out. The potential feels no long-range field, and nothing keeps a film unpolarised. So a stack's barriers are for the film's middle, between faces whose own can differ by up to 1 eV in the stacks that count. An insulator that is grown on a sheet may meet it quite differently, and its screening of the sheet's gap isn't included."]}, "run_times": ["r²SCAN and HSE06 on the channel in our DFT code, 2 runs (3 to 12 atoms): 22 to 28 s each on 16 vCPUs (AMD EPYC, Intel Xeon).", "melt, quench and vibrations of the glass with PET-MAD, 6 runs (130 atoms): 1,109 to 1,446 s each on 4 vCPUs (Intel Xeon).", "r²SCAN relaxation of the glass in our DFT code, 6 runs (130 atoms): 233 to 2,054 s each on 16 vCPUs (AMD EPYC, Intel Xeon).", "levels of the glass in our DFT code, once with HSE06 and twice with dielectric-dependent PBE0, 6 runs (130 atoms): 219 to 491 s each on 16 vCPUs (AMD EPYC, Intel Xeon).", "melt and quench of the film with PET-MAD, 16 runs (157 atoms): 1,131 to 3,409 s each on 4 vCPUs (AMD EPYC, Intel Xeon).", "relaxation of the sheet on the film with PET-MAD and D3, 16 runs (193 atoms): 766 to 889 s each on 4 vCPUs (AMD EPYC).", "r²SCAN+rVV10 relaxation of the stack in our DFT code, 16 runs (193 atoms): 57 to 166 s each on 16 vCPUs (AMD EPYC, Intel Xeon)."]}